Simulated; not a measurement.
{"formula": "NaVO3", "space_group": "C2/c", "property": "spontaneous polarisation and its reversal", "method": {"name": "the symmetry of the structure as r²SCAN relaxed it, within 0.03 Å", "program": "dft", "known_error": "A shallow polar well can be lost in this method, as that of SbSI, a real ferroelectric, was in our tests."}, "notes": ["The remaining notes are on the crystal's structure and ground state.", "A measured crystal that otherwise matches it is reported with a distortion to a lower symmetry, which the calculated one lacks.", "In a chromate or an alkali metal's vanadate, the gap in r²SCAN can be too wide, as four were by 15 to 23% in our tests."], "values": {"spontaneous_polarisation_μC_per_cm2": 0}, "structure": {"cell": {"a": 10.615, "b": 9.424, "c": 5.877, "beta": 109.62}, "sites": [["Na", "4e", 0, 0.088, 0.25], ["Na", "4e", 0, 0.7159, 0.25], ["V", "8f", 0.2078, 0.4102, 0.2327], ["O", "8f", 0.1276, 0.1001, 0.6662], ["O", "8f", 0.1434, 0.2513, 0.1738], ["O", "8f", 0.1476, 0.4967, 0.4498]], "relaxed_in": "r²SCAN", "starting_structure": "a measured one from the Crystallography Open Database"}, "ground_state": {"method": "r²SCAN", "program": "dft", "energy_above_hull_meV_per_atom": 0, "magnetic_order": "none"}, "notes_on_the_results": {"notes": ["The polar starting structure relaxes into one that isn't polar, and so has nothing to reverse.", "The remaining notes are on the crystal's structure and ground state.", "The crystal's relaxation began in space group Cc with 20 atoms in the primitive cell, and ended within 0.03 Å of the higher symmetry of space group C2/c."]}}